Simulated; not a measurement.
{"formula": "CsRb3Tl2Br6", "space_group": "C2/m", "property": "orbital make-up of the electronic states", "method": {"name": "r²SCAN+rVV10, with Löwdin's projections of the states", "program": "our DFT code", "known_error": "In our tests on 61 crystals, our DFT code and VASP agreed within 0.05 eV on a centre and 1 point on a share nine times in ten, but another choice of orbitals often changes a share by 10 to 60% of itself, and typically moves a centre by 0.1 eV, or by 0.3 for an early metal's d and 0.7 for a metal's p."}, "notes": ["Our DFT code projects the states on free atoms' orbitals, made orthogonal by Löwdin's method, and our own script averages over energy, so counts and shares are approximate.", "A shell's centre is the mean energy of the middle 80% of its filled states, over all its element's atoms, and its marks are the means around their 10% and 90% points. Its count includes its share of the bonds, so a formally empty shell has one too.", "Energies are from the valence-band top, and states are counted down to −17 eV. A shell may have gaps between its marks, so its centre is a mean and needn't be a level. Weight in a distant band can pull a mark far out, and the centre too.", "The shares of the highest filled and the lowest empty state are means over any states that are degenerate with them. Those within 0.3 eV can differ, since a flatter band nearby can outweigh that state.", "The rest of the states lies in shells that aren't named, such as most elements' outer s, or in no orbital, as between the atoms. Most metals' empty p shells aren't projected on, so their neighbours' counts and shares take in part of that weight.", "The empty d shell of Cs isn't projected on, so the other atoms' shares take in part of that weight.", "These states are calculated without spin–orbit coupling, which would split Br 4p, Cs 5p, Rb 4p and Tl 6p.", "The remaining notes are on the crystal's structure and ground state.", "Without spin–orbit coupling, the gap in r²SCAN+rVV10 of a halide of Tl or Pb is typically about 10% too narrow.", "With spin–orbit coupling a gap in r²SCAN+rVV10 is usually too narrow, so it needn't be nearer the real one than the gap without."], "values": {"filled_shells": {"Cs 5p": {"electrons_per_atom": 6.0, "centre_eV": -6.72, "lower_mark_eV": -6.8, "upper_mark_eV": -6.5}, "Rb 4p": {"electrons_per_atom": 6.0, "centre_eV": -9.33, "lower_mark_eV": -9.4, "upper_mark_eV": -9.2}, "Tl 6s": {"electrons_per_atom": 2.0, "centre_eV": -3.22, "lower_mark_eV": -4.0, "upper_mark_eV": -0.1}, "Tl 6p": {"electrons_per_atom": 0.8, "centre_eV": null, "lower_mark_eV": null, "upper_mark_eV": -1.1}, "Br 4p": {"electrons_per_atom": 5.7, "centre_eV": -1.03, "lower_mark_eV": -1.8, "upper_mark_eV": -0.5}}, "shares_within_0.3_eV_of_the_valence_band_top_percent": {"Br 4p": 74, "Tl 6s": 23, "the rest": 2}, "shares_within_0.3_eV_of_the_conduction_band_bottom_percent": {"Tl 6p": 63, "Br 4p": 4, "the rest": 32}, "shares_of_the_highest_filled_state_percent": {"Br 4p": 76, "Tl 6s": 22, "the rest": 2}, "shares_of_the_lowest_empty_state_percent": {"Tl 6p": 59, "Br 4p": 3, "the rest": 38}}, "structure": {"cell": {"a": 21.064, "b": 4.822, "c": 9.684, "beta": 103.62}, "sites": [["Cs", "2a", 0, 0, 0], ["Rb", "2c", 0, 0, 0.5], ["Rb", "4i", 0.3348, 0, 0.1701], ["Tl", "4i", 0.331, 0, 0.664], ["Br", "4i", 0.1687, 0, 0.5777], ["Br", "4i", 0.1716, 0, 0.0906], ["Br", "4i", 0.4968, 0, 0.7359]], "relaxed_in": "r²SCAN+rVV10", "starting_structure": "a calculated one from the Alexandria database"}, "ground_state": {"method": "r²SCAN+rVV10", "program": "our DFT code", "energy_above_hull_meV_per_atom": 29, "magnetic_order": "none"}, "notes_on_the_results": {"notes": ["Part of Tl 6p lies far down, among the s bands, which pull its lower mark down to −13.3 eV, and can pull its centre too, which comes out at −3.04 eV, so neither is given as a value.", "The highest energy at which Cs 5p holds most of the states is −6.62 eV, and the next band begins 2.65 eV above that. The highest energy at which Rb 4p holds most of the states is −9.12 eV, and the next band begins 2.25 eV above that."]}, "run_times": {"this_property": ["Our DFT code, r²SCAN+rVV10 single point with density of states (12 atoms, 108 k-points, 864-point k-mesh for the density of states): 1.7 min on 16 vCPUs (Intel Xeon)."]}}